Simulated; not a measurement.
{"title": "On α-cristobalite SiO₂(101) with 4.9 F per nm², Al(CH₃)₃ hands one CH₃ to one Si atom, and leaves with one of the surface's halogen atoms", "sort": "barrier of a ligand exchange", "process": "A model of a step in thermal atomic layer etching. Materials and reagents are varied systematically, so this pair needn't be a known or workable etch.", "equation": "F* + Al(CH₃)₃ → CH₃* + AlF(CH₃)₂", "notation": "A star marks what is bound to the surface. Each gas is the one written molecule, though some would condense or form dimers, as those of Al and Ga do strongly.", "surface": "α-cristobalite SiO₂(101) with 4.9 F per nm². The reacting atom is one of the top Si atoms, chosen for its bonds to F. It starts with 3 O and 1 F as neighbours, of which 1 F is terminal. Only paths that hand the ligand to that atom were searched.", "series": [{"series": "On fluorides and fluorinated surfaces, Al(CH₃)₃ hands one CH₃ to a metal atom, and leaves with one of the surface's halogen atoms", "what_changes": "the surface", "here": "α-cristobalite SiO₂(101) with 4.9 F per nm²"}, {"series": "On α-cristobalite SiO₂(101) with 4.9 F per nm², a reagent hands one CH₃ to one Si atom, and leaves with one of the surface's halogen atoms", "what_changes": "the reagent", "here": "Al(CH₃)₃"}, {"series": "On α-cristobalite SiO₂(101) with 4.9 F per nm², M(CH₃)₃ hands one CH₃ to one Si atom, and leaves with one of the surface's halogen atoms", "what_changes": "the central atom M", "here": "Al"}, {"series": "On α-cristobalite SiO₂(101) with 4.9 F per nm², a compound of Al hands one CH₃ to one Si atom, and leaves with one of the surface's halogen atoms", "what_changes": "the ligands that stay", "here": "Al(CH₃)₃"}, {"series": "On α-cristobalite SiO₂(101) with 4.9 F per nm², Al(CH₃)₂L hands one L to one Si atom, and leaves with one of the surface's halogen atoms", "what_changes": "the ligand L", "here": "CH₃"}, {"series": "On α-cristobalite SiO₂(101) with 4.9 F per nm², AlL₃ hands one L to one Si atom, and leaves with one of the surface's halogen atoms", "what_changes": "the ligand L", "here": "CH₃"}], "method": {"slab": "The slab was cut from the bulk crystal, with two sheets of tetrahedra. Its lowest layers are held at the bulk's places, and their cut bonds are capped with H. Its top was annealed with the learned potential PET-MAD-S 1.6, and r²SCAN+rVV10 then chose among several forms. For this record DFT relaxed all but the 40 held atoms of the slab's 104 (Si₃₂H₈O₅₆F₈), in a periodic cell of 12.86 by 12.86 Å at 99° (1.63 nm²) that is 25 Å high.", "dft": "Plane-wave PAW DFT, with a cutoff of 570 eV (around which the plane waves fade out), the Γ point alone, Gaussian smearing of 0.02 eV and a dipole correction. Each gas is one molecule in a box, at the same cutoff. Structures were converged on r²SCAN+rVV10's own forces, to 0.03 eV/Å unless a doubt says otherwise, by our optimiser, in which a learned potential only chooses the next point. Each energy is then a single point with a search for lower electronic states, magnetic ones included. The values in HSE06-D3(BJ), rev-vdW-DF2, RPBE and ωB97M-V are such single points on r²SCAN+rVV10's structures, and not those methods' own minima or saddles. RPBE has no dispersion term, so can put a state that dispersion binds, as it does a large adsorbed molecule, far too high.", "search": "Paths were searched with the potential PET-MAD (PET-MAD-S 1.6, learned from r²SCAN without spin), with D3(BJ) added. From 3 choices of reacting atoms it relaxed 224 poses with the bonds half made, tried to climb from 32 of them to saddles, and drove the bonds from 20 other starts, and found 41 paths, repeats included. One of the lowest paths was then tried in DFT. Each saddle has a negative curvature in DFT, and was followed down on both sides. A lower path, or another reaction altogether, may exist. Any barrier between the gas and the path's start wasn't searched for in DFT. Where a path's products lie above its saddle, it was ranked mostly by their energy in the potential. The potential also searched for deeper bound states, from about 30 starts in which the ligand had already passed. In r²SCAN+rVV10, none had a rise to the products over 0.1 eV above the path's largest.", "clusters": "A value “on a cluster” is the slab's in ωB97M-V, plus the named method's less ωB97M-V's on C3H15AlF2O3Si2, which is cut from each structure around the reacting atoms, with H on its 6 cut bonds. A gas is its own cluster. Those runs are the DFT code's, all-electron and scalar-relativistic, with the functionals in x2c-TZVPPall with added diffuse functions, and with no counterpoise correction. CCSD(T) is on restricted Hartree–Fock orbitals, with a frozen core and frozen natural orbitals, in x2c-TZVPPall, and MP2 adds the step to x2c-QZVPPall with diffuse functions, without extrapolating. Whatever the cluster leaves out, such as most of a molecule's binding by dispersion, stays the hybrid's. As a test of the cut, the change from r²SCAN+rVV10 to ωB97M-V in the barrier differs by 0.01 eV between cluster and slab, or 1% of that value.", "zero_point_terms": "They are harmonic, from the vibrations of 18 atoms at and around the reacting bonds, with all the others held.", "warnings": "The optimiser's points go through the program's interface for dynamics, which can warn of a trajectory's energy whenever the search jumps to an unrelated structure. A real change of electronic state at a given structure shows against its single point, and is then listed as a doubt."}, "known_errors": ["This sort missed our check against the temperatures at which chlorosilanes begin to exchange Cl for F on fluoride powders, which tests only an order. Over 14 cases, the path's highest point over the free reagent in r²SCAN+rVV10 put 16 of 22 like pairs (73%) in the measured order, where the mark was 75% and chance gives 50%. No other reagent or sort of surface was tested. Si(CH₃)₄, which doesn't react, lay above SiCl₄ on 5 of the 5 fluorides that have both values, where the mark was 5 of 6. No single step's measured barrier was found.", "A search with twice the effort and another seed led DFT to a highest saddle or a product over 0.1 eV lower in 8 of 28 repeated cases (by up to 1.19 eV), and to another sort of outcome in 3. On bare oxides alone, it found a lower one in 4 of 7. A finer k-mesh changed 14 cases' energies by 0.003 eV on average (0.4% of their mean size), and by at most 0.01.", "Molecules and crystals passed our check of the changes between like cases, against measured or tabulated enthalpies, which include the vibrations that these energies lack. r²SCAN+rVV10's mean errors, with their shares of the enthalpies' mean size, were 0.17 eV (5%) for 19 sublimations of halides, 0.10 eV (9%) for 13 gaseous dimers and adducts, 0.31 eV (33%) for 9 gas reactions that each exchange two to four F for Cl (half of it from InF₃ alone) and 0.33 eV (35%) for 4 reactions that form gaseous acetylacetonates. In the first two groups its values mostly lie above the enthalpies. On r²SCAN+rVV10's structures the four shares were 4, 8, 50 and 52% in HSE06-D3(BJ); 11, 10, 39 and 46% in rev-vdW-DF2; 43, 42, 41 and 53% in RPBE; 4, 5, 35 and 24% in ωB97M-V.", "Energies are electronic ones, extrapolated to no smearing, with no zero-point, thermal or entropy terms and no spin–orbit coupling. They hold for this slab and coverage, and the slab's size wasn't varied for this case."], "reacting_bonds": {"site_and_mechanism": "Al goes to a terminal F of the same Si atom", "bonds_to_form": ["C106–Si82", "Al105–F102"], "bonds_to_break": ["Al105–C106"], "bonds_free_to_break_or_stay": ["F102–Si82"]}, "outcome": "One saddle was found on the path. The step's largest rise is from the path's end to the products apart.", "values": [{"quantity": "barrier", "definition": "The energy of the saddle less that of the path's start.", "eV": {"r²SCAN+rVV10": 0.59, "CCSD(T) on a cluster": 0.72, "HSE06-D3(BJ)": 0.62, "rev-vdW-DF2": 0.59, "RPBE": 0.79, "ωB97M-V": 0.63}, "agreement": "The slab's 4 methods with dispersion span 0.04 eV, or 7% of r²SCAN+rVV10's value.", "zero_point_term_to_add_eV": {"r²SCAN+rVV10": 0.03}}, {"quantity": "saddle's energy from the gas", "definition": "The energy of the saddle less that of the reactants apart. It's negative where the saddle lies below the gas's level.", "eV": {"r²SCAN+rVV10": 0.11, "CCSD(T) on a cluster": 0.26, "HSE06-D3(BJ)": 0.13, "rev-vdW-DF2": 0.22, "RPBE": 0.96, "ωB97M-V": 0.15}, "agreement": "The slab's 4 methods with dispersion agree on the sign, and span 0.11 eV, or 100% of r²SCAN+rVV10's value. RPBE, without dispersion, has the same sign as r²SCAN+rVV10.", "zero_point_term_to_add_eV": {"r²SCAN+rVV10": 0.06}}, {"quantity": "reverse barrier", "definition": "The energy of the saddle less that of the path's end.", "eV": {"r²SCAN+rVV10": 1.54, "CCSD(T) on a cluster": 1.66, "HSE06-D3(BJ)": 1.54, "rev-vdW-DF2": 1.53, "RPBE": 1.48, "ωB97M-V": 1.58}, "agreement": "The slab's 4 methods with dispersion span 0.05 eV, or 3% of r²SCAN+rVV10's value.", "zero_point_term_to_add_eV": {"r²SCAN+rVV10": -0.02}}, {"quantity": "largest rise", "definition": "Each method's own largest rise from one state to a later one, between the reactants and the products, among the states that it calculated. In r²SCAN+rVV10 it's from the path's end to the products apart.", "eV": {"r²SCAN+rVV10": 0.69, "CCSD(T) on a cluster": 0.72, "HSE06-D3(BJ)": 0.64, "rev-vdW-DF2": 0.59, "RPBE": 0.96, "ωB97M-V": 0.66}, "agreement": "The slab's 4 methods with dispersion span 0.10 eV, or 14% of r²SCAN+rVV10's value.", "zero_point_term_to_add_eV": {"r²SCAN+rVV10": -0.04}}, {"quantity": "adsorption energy", "definition": "The energy of the path's start less that of the reactants apart. It's negative where the gas binds. That state is a chemically bound adduct, with Al105–F102 formed. Only places near the reacting sites were searched.", "eV": {"r²SCAN+rVV10": -0.49, "CCSD(T) on a cluster": -0.46, "HSE06-D3(BJ)": -0.49, "rev-vdW-DF2": -0.38, "RPBE": 0.17, "ωB97M-V": -0.49}, "agreement": "The slab's 4 methods with dispersion agree on the sign, and span 0.11 eV, or 22% of r²SCAN+rVV10's value. RPBE, without dispersion, has the opposite sign to r²SCAN+rVV10.", "zero_point_term_to_add_eV": {"r²SCAN+rVV10": 0.04}}, {"quantity": "reaction energy", "definition": "The energy of the products apart less that of the reactants apart. It's negative where the step releases energy. The surface after was relaxed from this path's end, and may not be in its lowest form.", "eV": {"r²SCAN+rVV10": -0.74, "CCSD(T) on a cluster": -0.74, "HSE06-D3(BJ)": -0.77, "rev-vdW-DF2": -0.82, "RPBE": -0.71, "ωB97M-V": -0.77}, "agreement": "The slab's 4 methods with dispersion agree on the sign, and span 0.08 eV, or 11% of r²SCAN+rVV10's value. RPBE, without dispersion, has the same sign as r²SCAN+rVV10.", "zero_point_term_to_add_eV": {"r²SCAN+rVV10": 0.04}}, {"quantity": "reaction energy before anything leaves", "definition": "The energy of the path's end less that of the reactants apart.", "eV": {"r²SCAN+rVV10": -1.43, "CCSD(T) on a cluster": -1.4, "HSE06-D3(BJ)": -1.41, "rev-vdW-DF2": -1.32, "RPBE": -0.52, "ωB97M-V": -1.43}, "agreement": "The slab's 4 methods with dispersion agree on the sign, and span 0.11 eV, or 8% of r²SCAN+rVV10's value. RPBE, without dispersion, has the same sign as r²SCAN+rVV10.", "zero_point_term_to_add_eV": {"r²SCAN+rVV10": 0.08}}, {"quantity": "desorption energy of what leaves", "definition": "The energy of the products apart less that of the path's end. It includes the surface's relaxation afterwards, and no barrier to it was searched for.", "eV": {"r²SCAN+rVV10": 0.69, "CCSD(T) on a cluster": 0.66, "HSE06-D3(BJ)": 0.64, "rev-vdW-DF2": 0.5, "RPBE": -0.19, "ωB97M-V": 0.66}, "agreement": "The slab's 4 methods with dispersion agree on the sign, and span 0.19 eV, or 28% of r²SCAN+rVV10's value. RPBE, without dispersion, has the opposite sign to r²SCAN+rVV10.", "zero_point_term_to_add_eV": {"r²SCAN+rVV10": -0.04}}], "rate_constants": {"about": "log₁₀ of rates in s⁻¹ over one saddle at one site, by harmonic transition-state theory. Each takes its method's energies, and r²SCAN+rVV10's quantum vibrations of the atoms that the zero-point terms cover, with those under 50 cm⁻¹ raised to that. The spread is that of the methods with dispersion. It isn't the whole error, since tunnelling, other paths, anharmonic motion and the other atoms' entropy are left out. None is given where a barrier is too low for the theory, or from a molecule that the method binds by under 3kT. They haven't been checked against measurements, and aren't rates of growth or etching.", "tables": [{"of": "From the gas over the saddle. It's for a free site and an ideal gas at 1 Torr, and holds while adsorbed molecules mostly desorb again. None is given where they would mostly fill the site.", "rates": [{"celsius": 150, "log10_per_second": {"r²SCAN+rVV10": -2.7, "CCSD(T) on a cluster": -4.5, "HSE06-D3(BJ)": -2.9, "rev-vdW-DF2": -3.9, "RPBE": -12.9, "ωB97M-V": -3.1}, "spread_in_decades": 1.8}, {"celsius": 250, "log10_per_second": {"r²SCAN+rVV10": -2.2, "CCSD(T) on a cluster": -3.7, "HSE06-D3(BJ)": -2.4, "rev-vdW-DF2": -3.3, "RPBE": -10.5, "ωB97M-V": -2.6}, "spread_in_decades": 1.5}, {"celsius": 350, "log10_per_second": {"r²SCAN+rVV10": -1.9, "CCSD(T) on a cluster": -3.1, "HSE06-D3(BJ)": -2.1, "rev-vdW-DF2": -2.8, "RPBE": -8.8, "ωB97M-V": -2.2}, "spread_in_decades": 1.2}]}, {"of": "From the path's start over the saddle. The molecule can desorb instead, so this doesn't rank gases by how readily they react.", "rates": [{"celsius": 150, "log10_per_second": {"r²SCAN+rVV10": 4.0, "CCSD(T) on a cluster": 2.5, "HSE06-D3(BJ)": 3.7, "rev-vdW-DF2": 4.0, "RPBE": null, "ωB97M-V": 3.5}, "spread_in_decades": 1.5}, {"celsius": 250, "log10_per_second": {"r²SCAN+rVV10": 5.4, "CCSD(T) on a cluster": 4.1, "HSE06-D3(BJ)": 5.1, "rev-vdW-DF2": 5.4, "RPBE": null, "ωB97M-V": 5.0}, "spread_in_decades": 1.3}, {"celsius": 350, "log10_per_second": {"r²SCAN+rVV10": 6.3, "CCSD(T) on a cluster": 5.2, "HSE06-D3(BJ)": 6.1, "rev-vdW-DF2": 6.3, "RPBE": null, "ωB97M-V": 6.0}, "spread_in_decades": 1.1}]}, {"of": "Backwards from the path's end over the saddle. The molecule can desorb instead, so this doesn't rank gases by how readily they react.", "rates": [{"celsius": 150, "log10_per_second": {"r²SCAN+rVV10": -6.0, "CCSD(T) on a cluster": -7.4, "HSE06-D3(BJ)": -6.0, "rev-vdW-DF2": -5.9, "RPBE": null, "ωB97M-V": -6.5}, "spread_in_decades": 1.5}, {"celsius": 250, "log10_per_second": {"r²SCAN+rVV10": -2.5, "CCSD(T) on a cluster": -3.7, "HSE06-D3(BJ)": -2.6, "rev-vdW-DF2": -2.4, "RPBE": null, "ωB97M-V": -2.9}, "spread_in_decades": 1.3}, {"celsius": 350, "log10_per_second": {"r²SCAN+rVV10": -0.2, "CCSD(T) on a cluster": -1.2, "HSE06-D3(BJ)": -0.2, "rev-vdW-DF2": -0.1, "RPBE": null, "ωB97M-V": -0.5}, "spread_in_decades": 1.1}]}]}, "notes": ["The bond Al105–F102 is already made at the path's start, so the reagent is chemically bound there, and any barrier to that bond's forming is unknown."], "states": {"about": "All of these are r²SCAN+rVV10's, unless a key names another method. An atom's number is its place in the cell, and a bonded neighbour is any atom within about 1.3 times the sum of the covalent radii, which at a saddle can be a mere contact. Energies count from the surface before the step, with any arriving gas far away. An imaginary wavenumber is from DFT's curvature along a direction that the optimiser's model gave, so its size is a lower limit. Stiff vibrations are the harmonic ones above 1300 cm⁻¹, of the atoms around the reacting bonds alone. A slab's gap and edges are those of the whole thin slab at its k-points, surface states and underside included, so they aren't the material's own. Where a molecule has no bound empty level, its LUMO is a state of its box. The dipole is the whole cell's, and is positive where its positive end is on top.", "in_order": [{"state": "the surface before the step", "is": "a minimum", "lengths_Å": {"F102–Si82": 1.57}, "bonded_neighbours_Å": {"Si82": "F102 1.57, O86 1.61, O80 1.61, O58 1.62", "F102": "Si82 1.57"}, "bader_charges_e": {"Si82": 3.37, "F102": -0.86}, "gap_eV": {"r²SCAN+rVV10": 7.07, "HSE06-D3(BJ)": 8.23}, "band_edges_from_the_vacuum_eV": {"r²SCAN+rVV10": {"highest_filled": -9.39, "lowest_empty": -2.32}, "HSE06-D3(BJ)": {"highest_filled": -10.29, "lowest_empty": -2.06}}, "dipole_e_Å": -1.07}, {"state": "the arriving gas", "is": "a molecule of AlC₃H₉", "lengths_Å": {"Al105–C106": 1.95}, "bonded_neighbours_Å": {"Al105": "C106 1.95, C110 1.95, C114 1.95", "C106": "H107 1.09, H108 1.09, H109 1.10, Al105 1.95"}, "bader_charges_e": {"Al105": 2.35, "C106": -0.75}, "homo_lumo_gap_eV": {"r²SCAN+rVV10": 5.76, "HSE06-D3(BJ)": 6.42}}, {"state": "the path's start", "is": "a minimum", "energy_eV": -0.49, "lengths_Å": {"C106–Si82": 3.54, "Al105–F102": 2.23, "Al105–C106": 1.97, "F102–Si82": 1.6}, "bonded_neighbours_Å": {"Si82": "O86 1.60, O80 1.60, O58 1.61, F102 1.60", "F102": "Si82 1.60, Al105 2.23", "Al105": "C114 1.95, C110 1.96, C106 1.97, F102 2.23", "C106": "H107 1.09, H109 1.10, H108 1.10, Al105 1.97"}, "bader_charges_e": {"Si82": 3.37, "F102": -0.89, "Al105": 2.38, "C106": -0.72, "sum over the atoms from the gas": 0.04}, "gap_eV": {"r²SCAN+rVV10": 3.98, "HSE06-D3(BJ)": 4.88}, "dipole_e_Å": -1.26}, {"state": "the saddle", "is": "a saddle", "energy_eV": 0.11, "lengths_Å": {"C106–Si82": 2.33, "Al105–F102": 1.89, "Al105–C106": 2.06, "F102–Si82": 1.7}, "angles_deg": {"Al105–C106–Si82": 80, "F102–Si82–C106": 84, "C106–Al105–F102": 87, "Si82–F102–Al105": 103}, "imaginary_wavenumber_per_cm": 120, "bonded_neighbours_Å": {"Si82": "O80 1.62, O86 1.62, O58 1.67, F102 1.70, C106 2.33", "F102": "Si82 1.70, Al105 1.89", "Al105": "F102 1.89, C114 1.94, C110 1.94, C106 2.06", "C106": "H107 1.09, H108 1.09, H109 1.11, Al105 2.06, Si82 2.33"}, "bader_charges_e": {"Si82": 3.32, "F102": -0.93, "Al105": 2.42, "C106": -0.79}, "gap_eV": {"r²SCAN+rVV10": 4.94, "HSE06-D3(BJ)": 5.84}, "dipole_e_Å": -0.7}, {"state": "the path's end", "is": "a minimum", "energy_eV": -1.43, "lengths_Å": {"C106–Si82": 1.83, "Al105–F102": 1.68, "Al105–C106": 4.13, "F102–Si82": 4.7}, "bonded_neighbours_Å": {"Si82": "O86 1.63, O80 1.63, O58 1.64, C106 1.83", "F102": "Al105 1.68", "Al105": "F102 1.68, F98 2.10, C110 1.94, C114 1.95", "C106": "H107 1.09, H109 1.09, H108 1.09, Si82 1.83"}, "bader_charges_e": {"Si82": 3.25, "F102": -0.9, "Al105": 2.45, "C106": -0.83}, "gap_eV": {"r²SCAN+rVV10": 4.71, "HSE06-D3(BJ)": 5.62}, "dipole_e_Å": -0.82, "other_bonds_since_the_reactants": "F98–Al105 formed"}, {"state": "the surface after the step", "is": "a minimum", "lengths_Å": {"C106–Si82": 1.83}, "stiff_vibrations_per_cm": [1441, 1447, 3037, 3117, 3121], "bonded_neighbours_Å": {"Si82": "O86 1.63, O80 1.63, O58 1.64, C106 1.83", "C106": "H107 1.09, H108 1.09, H109 1.09, Si82 1.83"}, "bader_charges_e": {"Si82": 3.26, "C106": -0.81}, "gap_eV": {"r²SCAN+rVV10": 6.92, "HSE06-D3(BJ)": 7.95}, "band_edges_from_the_vacuum_eV": {"r²SCAN+rVV10": {"highest_filled": -8.91, "lowest_empty": -1.99}, "HSE06-D3(BJ)": {"highest_filled": -9.69, "lowest_empty": -1.74}}, "dipole_e_Å": -0.76}, {"state": "the leaving gas", "is": "a molecule of AlC₂H₆F", "lengths_Å": {"Al105–F102": 1.66}, "bonded_neighbours_Å": {"F102": "Al105 1.66", "Al105": "F102 1.66, C110 1.94, C114 1.94"}, "bader_charges_e": {"F102": -0.89, "Al105": 2.41}, "homo_lumo_gap_eV": {"r²SCAN+rVV10": 6.15, "HSE06-D3(BJ)": 6.69}}]}, "structures": {"about": "Positions in Å of the reacting groups and the atoms that hold them, with the vacuum along +z. The minima and saddles are r²SCAN+rVV10's. The slab is periodic in its plane, so two bonded atoms may be printed a cell apart.", "the path's start": "O58 3.63 1.47 11.74; O80 2.17 3.54 12.38; Si82 3.50 2.72 12.75; O86 4.80 3.63 12.79; F98 3.40 -1.59 13.75; F102 3.32 2.14 14.23; Al105 4.02 3.11 16.10; C106 3.35 4.88 15.55; H107 3.94 5.36 14.76; H108 2.31 4.84 15.21; H109 3.36 5.57 16.40; C110 5.91 2.65 15.82; H111 6.48 2.72 16.75; H112 6.02 1.61 15.48; H113 6.42 3.29 15.10; C114 2.93 2.02 17.30; H115 3.23 0.97 17.30; H116 3.00 2.37 18.34; H117 1.87 2.07 17.04", "the saddle": "O58 3.68 1.67 11.67; O80 2.12 3.47 12.42; Si82 3.49 2.76 12.92; O86 4.88 3.59 12.83; F98 3.41 -1.63 13.79; F102 3.43 1.48 14.03; Al105 3.66 2.33 15.71; C106 3.04 4.07 14.80; H107 3.28 4.87 14.11; H108 1.96 4.11 14.99; H109 3.54 4.45 15.72; C110 5.58 2.18 16.01; H111 5.90 2.66 16.94; H112 5.88 1.13 16.09; H113 6.17 2.63 15.20; C114 2.24 1.70 16.86; H115 2.44 0.68 17.22; H116 2.13 2.32 17.75; H117 1.28 1.68 16.35", "the path's end": "O58 3.66 1.58 11.71; O80 2.16 3.60 12.39; Si82 3.46 2.73 12.87; O86 4.76 3.72 12.85; F98 3.49 -1.66 13.81; F102 1.13 -0.87 14.79; Al105 2.27 -1.89 15.50; C106 3.22 2.01 14.52; H107 3.05 2.78 15.27; H108 2.36 1.33 14.54; H109 4.11 1.44 14.83; C110 3.44 -1.11 16.84; H111 3.29 -0.03 16.94; H112 3.27 -1.54 17.83; H113 4.49 -1.27 16.60; C114 1.86 -3.78 15.31; H115 2.73 -4.43 15.42; H116 1.14 -4.10 16.07; H117 1.39 -4.00 14.35"}, "run_times": ["search for a molecule's low forms with the learned potential OrbMol-v2, 2 runs (10 to 13 atoms): 18 s each on 8 vCPUs (AMD EPYC).", "search for the step's paths with the learned potential PET-MAD and D3(BJ) (117 atoms): 3,670 s on 16 vCPUs (AMD EPYC).", "r²SCAN+rVV10 relaxation, with the learned potential PET-MAD choosing the steps, 9 runs (104 to 117 atoms): 34 to 166 s each on 16 vCPUs (AMD EPYC, Intel Xeon).", "r²SCAN+rVV10 single point, with a search for lower electronic states, 12 runs (104 to 117 atoms): 45 to 92 s each on 16 vCPUs (AMD EPYC, Intel Xeon).", "r²SCAN+rVV10 relaxation of a molecule in the DFT code, with the learned potential PET-MAD choosing the steps, 3 runs (10 to 13 atoms): 21 to 58 s each on 8 vCPUs (AMD EPYC, Intel Xeon).", "r²SCAN+rVV10 single point of a molecule in the DFT code, with a search for lower electronic states, 5 runs (10 to 13 atoms): 26 to 50 s each on 8 vCPUs (AMD EPYC).", "r²SCAN+rVV10 search for saddles and their ends in the DFT code, with the learned potential PET-MAD choosing the steps (117 atoms): 421 s on 16 vCPUs (AMD EPYC).", "rev-vdW-DF2 single point of a molecule in the DFT code, with a search for lower electronic states, 4 runs (10 to 13 atoms): 19 to 48 s each on 8 vCPUs (AMD EPYC, Intel Xeon).", "RPBE single point of a molecule in the DFT code, with a search for lower electronic states, 4 runs (10 to 13 atoms): 11 to 19 s each on 8 vCPUs (AMD EPYC).", "HSE06-D3(BJ) single point of a molecule in the DFT code, with a search for lower electronic states, 4 runs (10 to 13 atoms): 26 to 46 s each on 8 vCPUs (AMD EPYC).", "ωB97M-V single point of a molecule in the DFT code, with a search for lower electronic states, 2 runs (10 to 13 atoms): 93 to 118 s each on 8 vCPUs (AMD EPYC).", "rev-vdW-DF2 single point, with a search for lower electronic states, 3 runs (104 to 107 atoms): 32 to 52 s each on 16 vCPUs (AMD EPYC).", "RPBE single point, with a search for lower electronic states, 3 runs (104 to 107 atoms): 19 to 46 s each on 16 vCPUs (AMD EPYC).", "HSE06-D3(BJ) single point, with a search for lower electronic states, 2 runs (104 to 107 atoms): 16 to 18 s each on one H200.", "ωB97M-V single point, with a search for lower electronic states, 2 runs (104 to 107 atoms): 29 to 31 s each on one H200.", "rev-vdW-DF2 single points on 4 structures in the DFT code, with a search for lower electronic states (117 atoms): 234 s on 16 vCPUs (Intel Xeon).", "RPBE single points on 4 structures in the DFT code, with a search for lower electronic states (117 atoms): 272 s on 16 vCPUs (Intel Xeon).", "HSE06-D3(BJ) single points on 4 structures in the DFT code, with a search for lower electronic states (117 atoms): 53 s on one H200.", "ωB97M-V single points on 4 structures in the DFT code, with a search for lower electronic states (117 atoms): 97 s on one H200.", "r²SCAN+rVV10 force constants by finite differences in the DFT code, 5 runs (104 to 117 atoms): 197 to 1,457 s each on 16 vCPUs (AMD EPYC, Intel Xeon).", "r²SCAN+rVV10 force constants by finite differences in the DFT code, 2 runs (10 to 13 atoms): 296 to 507 s each on 8 vCPUs (AMD EPYC).", "search for bound states with the learned potential PET-MAD and D3(BJ) (117 atoms): 362 s on 16 vCPUs (AMD EPYC).", "HSE06-D3(BJ) single point, with a search for lower electronic states (104 atoms): 127 s on 16 vCPUs (AMD EPYC).", "ωB97M-V single point, with a search for lower electronic states (104 atoms): 360 s on 16 vCPUs (AMD EPYC).", "search for low forms with the learned potential PET-MAD and D3(BJ) (107 atoms): 985 s on 16 vCPUs (Intel Xeon).", "r²SCAN+rVV10 relaxation of a molecule in the DFT code, with the learned potential OrbMol-v2 choosing the steps, 2 runs (10 to 13 atoms): 20 to 28 s each on 16 vCPUs (AMD EPYC).", "a run of the DFT code that needed more memory, 2 runs (10 to 13 atoms): 31 to 49 s each on 8 vCPUs (AMD EPYC).", "ωB97M-V single point of a molecule in the DFT code, with a search for lower electronic states, 2 runs (10 to 13 atoms): 19 s each on one H200.", "single points of a molecule or a capped cluster in HSE06-D3(BJ), ωB97M-V, r²SCAN+rVV10, in a triple-zeta basis, in the DFT code, 7 runs (10 to 26 atoms): 6 to 28 s each on 8 vCPUs (AMD EPYC, Intel Xeon).", "CCSD(T) of a molecule or a capped cluster in a triple-zeta basis, with MP2 in a quadruple-zeta one, in the DFT code, 2 runs (13 to 16 atoms): 20 to 24 s each on 16 vCPUs (AMD EPYC).", "CCSD(T) of a molecule or a capped cluster in a triple-zeta basis, with MP2 in a quadruple-zeta one, in the DFT code, 2 runs (10 to 13 atoms): 27 to 35 s each on 8 vCPUs (Intel Xeon).", "CCSD(T) of a molecule or a capped cluster in a triple-zeta basis, with MP2 in a quadruple-zeta one, in the DFT code, 3 runs (26 atoms): 60 to 92 s each on 32 vCPUs (AMD EPYC, Intel Xeon)."]}